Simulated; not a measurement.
{"step": "CH3CH(CH3)NCHCHNC(CH2)CH3* → CH3CH(CH3)NCHCNC(CH2)CH3* + H*", "face": "δ-Ni₂Si(100)", "about": "Part of a network of reactions for the thermal atomic layer deposition of Ni2Si on itself. The slab was cut from the crystal at rev-vdW-DF2's lattice (a = 5.016, b = 3.715, c = 7.040 Å), and is 6.9 Å thick, with its lowest 44% of atoms held and Ni outermost. In rev-vdW-DF2 it had the lowest surface energy, by only 1 to 3%, of 57 endings of 9 low-index faces that aren't polar, each in its smallest cell, at chemical potentials midway between those of the film's equilibria with its two neighbouring solids. In rev-vdW-DF2's tests of this slab with Cl, CO and an adatom, a finer k-mesh than the energies' moved an energy of adsorption by up to 0.007 eV (0.5%), a wider cell (where the site was the same) by 0.009 eV (0.7%), and more held layers by 0.07 eV (5.0%), where the percentages are of those energies' mean size. The film is taken to be this form of the crystal, though it may grow in another, or be amorphous.", "method": "Plane-wave PAW DFT in our DFT code. rev-vdW-DF2 made the structures and vibrations, from starts that learned potentials proposed, and r²SCAN+rVV10, optB88-vdW and RPBE are single points on those structures. optB88-vdW is close kin to rev-vdW-DF2, so their agreement shows little, and RPBE has no dispersion, so it binds large fragments too weakly. A star marks what is adsorbed. Each fragment is alone in its cell on a clean face, where a film that grows is crowded and rough. Energies are electronic, with no zero-point energy unless they say so. The slab is Ni72Si36, with its lowest 48 atoms held, in a cell of 1.57 nm² by 25 Å, with a dipole correction. Its k-mesh is 2×2 shifted for structures and 2×2 shifted for energies, which are extrapolated from a Gaussian smearing of 0.2 eV. Each energy had a search for lower electronic states. rev-vdW-DF2's also tested for a magnet, and the other methods have spin only where it found one. Wavenumbers are with the slab held still, so by the reduced mass the stretch of a bond to one of its atoms is too low, by up to about half where that atom is much the lighter. Reactants and products are each at their lowest found, and apart, from runs that aren't among those timed here. Free molecules and solids were relaxed in rev-vdW-DF2 too, in cells and meshes of their own, and each method has one cutoff for them and the slab. Atoms count as bonded within 1.22 times the sum of their covalent radii plus 0.1 Å, and hollows of different stacking aren't told apart.", "search": "The learned potential PET-MAD began 18 scans and 40 guesses with the bonds half made, and refined the lowest, which it also tried at 24 other places. Another learned potential climbed from 32 copies of the lowest tops. DFT tried 2 of the lowest paths, and a lower one may exist. Moves between sites and conformers are taken to be faster than the step. One calculator jumped between all these structures, which is the likely cause of any warning on its trajectory's energy.", "known_errors": ["Against 15 barriers of small molecules on Ru, Rh, Ir and NiAl, derived from measurements (three are those of functionals that match molecular beams, one of them RPBE), the mean absolute error was 0.41 eV (46% of the mean size) in rev-vdW-DF2, 0.50 (55%) in r²SCAN+rVV10, 0.35 (39%) in optB88-vdW and 0.16 (18%) in RPBE. On average rev-vdW-DF2 put the 7 from the gas 0.56 eV (77%) too low, the 5 splittings on the surface 0.29 eV (31%) too low and the 3 recombinations 0.28 eV (22%) too high. In rev-vdW-DF2, 29 differences between them of over 0.2 eV (0.87 on average) were 58% off, and 86% had the right sign. So rev-vdW-DF2 missed our pass mark (0.2 eV and 25%, with differences under 50% off and 85% right in sign). RPBE met it. Trends between faces are barely tested. No measured case had a halogen, a precursor or a large ligand, or was on Mo or a silicide.", "A random 162 steps were searched again on PET-MAD alone, about three times as hard and from another seed. In rev-vdW-DF2 its top was over 0.1 eV lower (about 14% of a typical barrier) in 24, and that much higher in 11. Only 10 of the lower ones were converged saddles that lead to the products, and those were at most 0.5 eV lower.", "As a test of the program alone, VASP made r²SCAN+rVV10 single points on the same structures for 1099 steps of smaller fragments without spin. Its barriers differed from our DFT code's by a mean 0.004 eV (0.6% of their mean size), and by at most 0.03."], "outcome": "The top is a saddle that was converged on DFT's forces, with a negative curvature along its mode. DFT relaxations from its two sides gave the structures before and after it. Those could stop at 0.05 eV/Å, so either may be a shelf and no true minimum.", "top_above_the_reactants_eV": {"rev-vdW-DF2": 0.87, "r²SCAN+rVV10": 0.99, "optB88-vdW": 0.81, "RPBE": 0.27, "range": "0.72 eV, 98% of their mean size (0.18 eV without RPBE)"}, "top_above_the_free_molecule_eV": {"rev-vdW-DF2": -2.2, "r²SCAN+rVV10": -2.56, "optB88-vdW": -2.17, "RPBE": -0.33, "range": "2.23 eV, 123% of their mean size (0.39 eV without RPBE)", "signs": "agree"}, "reaction_energy_eV": {"rev-vdW-DF2": 0.28, "r²SCAN+rVV10": 0.37, "optB88-vdW": 0.2, "RPBE": -0.32, "range": "0.69 eV, 236% of their mean size (0.17 eV without RPBE)", "signs": "differ, but only by RPBE's"}, "rates": {"about": "By transition-state theory, at kT/h over the highest in free energy of the top and the two sides, with no tunnelling, diffusion or count of equivalent paths. Where two fragments meet, a constant is per site, and is to be multiplied by both coverages. The adsorbate's atoms vibrate harmonically on a rigid slab, with imaginary modes and those under 50 cm⁻¹ raised to that, which understates the entropy of what is loosely bound.", "°C": [200, 300, 400], "forward": {"rev-vdW-DF2_zero_point_change_to_the_top_eV": -0.16, "rev-vdW-DF2_prefactor_over_the_top_at_300_°C_per_s": "2.1e+14", "log10_rate_constant_per_s": {"rev-vdW-DF2": [6.7, 8.1, 9.1], "r²SCAN+rVV10": [5.3, 7.0, 8.2], "optB88-vdW": [7.2, 8.6, 9.5], "RPBE": [13.0, 13.1, 13.1], "range": [7.7, 6.1, 4.9], "range_without_RPBE": [1.9, 1.6, 1.3]}}, "backward": {"rev-vdW-DF2_zero_point_change_to_the_top_eV": -0.02, "rev-vdW-DF2_prefactor_over_the_top_at_300_°C_per_s": "6.0e+12", "log10_rate_constant_per_s": {"rev-vdW-DF2": [6.6, 7.7, 8.5], "r²SCAN+rVV10": [6.3, 7.5, 8.3], "optB88-vdW": [6.4, 7.5, 8.3], "RPBE": [6.6, 7.5, 8.1], "range": [0.3, 0.2, 0.4], "range_without_RPBE": [0.3, 0.2, 0.2]}}, "from_the_gas": {"about": "Of an ideal gas that is trapped at every collision, and then either leaves or takes this step, on 15 sites a nm².", "collisions_per_site_and_s_at_10_Pa": [6900.0, 6200.0, 5800.0], "log10_chance_per_collision": {"rev-vdW-DF2": [0.0, 0.0, 0.0], "r²SCAN+rVV10": [0.0, 0.0, 0.0], "optB88-vdW": [0.0, 0.0, 0.0], "RPBE": [-2.3, -3.3, -3.9], "range": [2.3, 3.3, 3.9], "range_without_RPBE": [0.0, 0.0, 0.0]}}}, "in_rev-vdW-DF2": {"apart": {"CH3CH(CH3)NCHCHNC(CH2)CH3*": "C to 1 Ni (×3); N to 1 Ni; N to 1 Ni and 1 Si; H to 1 Ni", "CH3CH(CH3)NCHCNC(CH2)CH3*": "C to 1 Ni (×2); N to 1 Ni", "H*": "H to 2 Ni"}, "along_the_path": {"before": {"eV_against_the_top_on_the_structures_mesh": -0.13, "parting_C10–H11_Å": 1.17, "bonded": "C to 1 Ni (×2); H to 1 Ni; N to 1 Ni"}, "top": {"eV_against_the_top_on_the_structures_mesh": 0.0, "parting_C10–H11_Å": 1.5, "bonded": "C to 1 Ni (×2); H to 1 Ni; N to 1 Ni"}, "after": {"eV_against_the_top_on_the_structures_mesh": -0.45, "parting_C10–H11_Å": 2.36, "bonded": "C to 1 Ni (×2); H to 2 Ni; N to 1 Ni"}}, "at_the_top": {"bonds_to_the_slab_Å": {"C1–Ni(s)": [2.09], "C10–Ni(s)": [1.89], "H11–Ni(s)": [1.53], "N14–Ni(s)": [1.97]}, "own_bonds_Å": {"C1–C4": 1.42, "C4–C5": 1.51, "C4–N9": 1.34, "N9–C10": 1.31, "C10–C12": 1.47, "C12–N14": 1.31, "N14–C15": 1.5, "C15–C17": 1.53, "C15–C21": 1.52}, "bader_charge_e": -0.32, "bader_charges_e": {"C1": -0.15, "C4": 0.52, "C5": 0.02, "N9": -1.21, "C10": 0.46, "C12": 0.6, "N14": -1.07, "C15": 0.32, "C17": 0.02, "C21": 0.01}, "work_function_eV": {"clean": 4.96, "with_it": 4.22}, "d_band_centre_of_the_bonded_atoms_when_clean_eV": -1.34, "largest_move_of_a_slab_atom_Å": 0.34, "wavenumbers_cm-1": "733i 37 56 64 87 100 132 142 169 177 220 236 243 265 277 320 339 365 441 457 506 515 540 563 614 662 696 818 830 866 886 905 916 931 972 994 1016 1087 1109 1113 1172 1269 1291 1301 1314 1346 1348 1363 1377 1411 1422 1423 1426 1434 1444 1445 1452 1512 1722 2906 2929 2932 2939 2972 2979 2986 2998 3006 3009 3015 3033 3067", "structure_Å": "C1 0.00 0.00 2.05; H2 0.95 0.55 2.07; H3 -0.84 0.56 2.49; C4 0.05 -1.37 2.40; C5 -1.21 -2.11 2.79; H6 -2.09 -1.47 2.68; H7 -1.34 -3.01 2.16; H8 -1.12 -2.45 3.83; N9 1.17 -2.10 2.51; C10 2.26 -2.21 1.80; H11 2.84 -0.95 1.20; C12 3.35 -2.94 2.46; H13 3.15 -3.10 3.53; N14 4.48 -3.40 1.99; C15 5.36 -4.00 3.04; H16 4.81 -3.95 3.99; C17 6.62 -3.14 3.20; H18 7.23 -3.54 4.02; H19 6.36 -2.10 3.43; H20 7.22 -3.14 2.28; C21 5.68 -5.46 2.75; H22 6.22 -5.89 3.61; H23 4.77 -6.05 2.59; H24 6.32 -5.56 1.86; Ni(s) -0.77 0.20 0.11; Ni(s) 2.33 -1.71 -0.03; Ni(s) 5.17 -3.56 0.15"}}, "notes": ["Whatever has over nine atoms other than H is in a wider cell than the rest. Each energy is taken against its own cell's clean slab.", "No barrier was sought between the gas and its adsorbed state."], "run_times": ["a search for a fragment's poses with the learned potential PET-MAD (132 atoms): 1,359 s on 16 vCPUs (Intel Xeon).", "a search for a step's saddles with the learned potential PET-MAD (132 atoms): 1,851 s on 16 vCPUs (AMD EPYC).", "rev-vdW-DF2 search for a saddle and its ends in our DFT code, with the learned potential PET-MAD choosing the steps (132 atoms): 2,471 s on 16 vCPUs (Intel Xeon).", "rev-vdW-DF2 relaxation of a slab in our DFT code (108 atoms): 70 s on 16 vCPUs (AMD EPYC).", "rev-vdW-DF2 single point on a slab in our DFT code, with a search for lower electronic states, 3 runs (108 to 132 atoms): 65 to 1,109 s each on 16 vCPUs (AMD EPYC).", "r²SCAN+rVV10 single point on a slab in our DFT code, with a search for lower electronic states, 2 runs (108 to 132 atoms): 236 to 272 s each on 16 vCPUs (AMD EPYC).", "optB88-vdW single point on a slab in our DFT code, with a search for lower electronic states, 2 runs (108 to 132 atoms): 76 to 163 s each on 16 vCPUs (AMD EPYC, Intel Xeon).", "RPBE single point on a slab in our DFT code, with a search for lower electronic states, 2 runs (108 to 132 atoms): 44 to 70 s each on 16 vCPUs (AMD EPYC).", "searches for saddles and their ends with a learned potential, and not DFT (132 atoms): 26 s on one shared H100.", "rev-vdW-DF2 force constants of an adsorbate by finite differences in our DFT code, 4 runs (132 atoms): 1,111 to 2,129 s each on 16 vCPUs (AMD EPYC, Intel Xeon)."]}